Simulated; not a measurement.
{"formula": "CaPb3I2Br6", "space_group": "C2/m", "property": "Bader charges", "method": {"name": "r²SCAN+rVV10, with Bader's analysis of the density", "program": "our DFT code", "known_error": "In our tests on over 100 crystals, our DFT code's and VASP's mean charges of an element differed by 0.01 e in the median, and by about 0.3 e at most, in perchlorates, where our DFT code's match a calculation with all the electrons."}, "notes": ["A Bader charge is not an oxidation state: in a salt it's usually smaller, and in an alloy it also counts how the atoms share the space.", "Our own script averages the atoms' charges, and gives any maximum of the density on a bond between two like atoms of a non-metal or metalloid to those atoms.", "The values leave out spin–orbit coupling.", "The remaining notes are on the crystal's structure and ground state.", "Without spin–orbit coupling, the gap in r²SCAN+rVV10 of a halide of Tl or Pb is typically about 10% too narrow.", "With spin–orbit coupling a gap in r²SCAN+rVV10 is usually too narrow, so it needn't be nearer the real one than the gap without."], "structure": {"cell": {"a": 15.416, "b": 8.593, "c": 6.77, "beta": 93.35}, "sites": [["Ca", "2a", 0, 0, 0], ["Pb", "2d", 0, 0.5, 0.5], ["Pb", "4e", 0.25, 0.25, 0], ["I", "4i", 0.3184, 0, 0.6984], ["Br", "4i", 0.162, 0, 0.2331], ["Br", "8j", 0.077, 0.2403, 0.7603]], "relaxed_in": "r²SCAN+rVV10", "starting_structure": "a calculated one from the Alexandria database"}, "values": {"mean_charges_e": {"Ca": 1.57, "Pb": 1.15, "I": -0.49, "Br": -0.67}, "mean_basin_volumes_Å3": {"Ca": 14.0, "Pb": 25.9, "I": 50.5, "Br": 41.7}}, "ground_state": {"method": "r²SCAN+rVV10", "program": "our DFT code", "energy_above_hull_meV_per_atom": 47, "magnetic_order": "none"}, "run_times": {"this_property": ["Our DFT code, r²SCAN+rVV10 single point with Bader charges (12 atoms, 90 k-points): 14 s on 16 vCPUs (Intel Xeon)."]}}